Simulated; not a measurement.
{"formula": "Tl2Cu2USe4", "space_group": "C2/m", "property": "effective masses", "method": {"name": "r²SCAN+rVV10 without spin–orbit coupling or phonons, as the bare bands' conductivity masses, averaged over each edge's carriers at 300 K", "program": "The DFT code and BoltzTraP2 26.3.1", "known_error": "We have no test on magnets or on f bands, whose masses depend strongly on the functional."}, "notes": ["A carrier's mass is the harmonic mean over directions.", "The distance to the next band is the least at one k-point, among the states within 0.1 eV of the edge.", "A density-of-states mass is that of one band with both spins which would hold as many carriers.", "The moments are held in their order, which a real crystal may have lost at 300 K. Another order, even of nearly the same energy, can halve or double a heavy mass.", "Values are capped at 50 mₑ. A heavier mass is only rough, and the interpolation's noise can make it far too light.", "In reality an actinide's 5f bands are much changed by spin–orbit coupling and by correlation, which are left out, so the figures for any edge that is made of them are only a rough guide.", "Coordinates of k are in the reciprocal axes of the conventional cell.", "The remaining notes are on the crystal's structure and ground state.", "A partly filled 5f shell has several states in r²SCAN, and a calculation can end in one that is up to 0.1 eV per atom above the lowest, with another gap and another ranking of the magnetic orders.", "The ground state's moments on uranium are the spins alone, without the orbital moments that spin–orbit coupling brings. The real moments on uranium, and their order, may be quite different, or they may vanish.", "r²SCAN puts the filled 5f levels of uranium too high and the empty ones too low, so the real gap may be much wider than r²SCAN's.", "The ground state's two gaps alone don't show whether spin–orbit coupling has inverted the bands.", "With spin–orbit coupling a gap in r²SCAN+rVV10 is usually too narrow, unless the bands are inverted, so it needn't be nearer the real one than the gap without.", "r²SCAN+rVV10 can choose the wrong magnetic order, or give one to a crystal that really has none."], "caution": "Some of these results are doubtful; see the notes after them.", "values": {"electron_mass_mₑ": 2.8, "electron_masses_by_direction_mₑ": {"at 8° from a": 2.2, "along b": 2.5, "at 8° from the normal to the ab plane": 4.5}, "electron_density_of_states_mass_mₑ": 3.0, "effective_density_of_conduction_states_at_300_K_per_cm3": 1.3e+20, "conduction_bottom_at": "near k = (1, 0.39, 0)", "distance_to_the_next_conduction_band_of_its_spin_eV": 0.13, "distance_to_the_conduction_bottom_of_the_other_spin_eV": 0.54, "hole_mass_mₑ": 1.2, "hole_masses_by_direction_mₑ": {"along b": 0.45, "along c": 5.6, "normal to the bc plane": "over 50"}, "hole_density_of_states_mass_mₑ": 1.9, "effective_density_of_valence_states_at_300_K_per_cm3": 6.4e+19, "valence_top_at": "zone-boundary point k = (0, 0, 0.5)", "distance_to_the_next_valence_band_of_its_spin_eV": 0.36, "distance_to_the_valence_top_of_the_other_spin_eV": 0.43}, "structure": {"cell": {"a": 14.67, "b": 4.058, "c": 7.881, "beta": 109.3}, "sites": [["Tl", "4i", 0.137, 0, 0.5671], ["Cu", "4i", 0.3158, 0, 0.0098], ["U", "2a", 0, 0, 0], ["Se", "4i", 0.2008, 0, 0.1808], ["Se", "4i", 0.4763, 0, 0.2369]], "relaxed_in": "r²SCAN+rVV10", "starting_structure": "a calculated one from the Alexandria database"}, "ground_state": {"method": "r²SCAN+rVV10", "program": "dft", "energy_above_hull_meV_per_atom": 1, "magnetic_order": "ferromagnetic"}, "notes_on_the_results": {"notes": ["Spin–orbit coupling, which is left out, takes much of r²SCAN+rVV10's gap, so the real masses may be far from these, and even several times lighter.", "Holes, whose edge lies at the zone-boundary point k = (0, 0, 0.5): 0.45 mₑ along b, 5.63 along c and 58 normal to the bc plane, with a harmonic mean of 1.24. Their density-of-states mass, that of one band with both spins which would hold as many carriers as all their valleys do, is 1.87 mₑ. At the edge's own wavevector, the next band of its spin lies 0.47 eV lower. Among the states within 0.1 eV of the edge, that vertical distance falls to about 0.36 eV. The other spin's edge lies about 0.43 eV lower.", "HSE06 puts the conduction bottom at zone-boundary point k = (0.5, 0.5, 0), so the electrons' masses may differ from these.", "HSE06 puts the valence top at Γ, so the holes' masses may differ from these.", "The gap of these bands, 0.31 eV, is well under HSE06's, 1.70, so their edges may be other states than the real ones, or have other shapes."]}, "run_times": {"this_property": ["r²SCAN+rVV10 single point with band energies, 5 runs (9 atoms, 192 k-points, spin-polarised): from 22 s (bands at 72 k-points) to 55 s (bands at 320 k-points) on 16 vCPUs (Intel Xeon), summing to 3.6 min.", "BoltzTraP2, band interpolation and Boltzmann transport (9 atoms, 8 bands, 584 irreducible k-points): 9 s on 4 vCPUs (AMD EPYC).", "Together these used 58 vCPU-minutes."]}}